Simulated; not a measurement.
{"formula": "Ti4C3P", "space_group": "R-3m", "property": "optical response and colour of a metal", "method": {"name": "r²SCAN", "program": "dft", "known_error": "In our tests on 21 metals, its reflectance near 633 nm missed the measured one by 4 percentage points in the median, but by 19 to 28 in copper, TiN and AuAl₂, and in an earlier test by 38 in VN."}, "notes": ["The spectrum is that of independent particles, without local fields or spin–orbit coupling. The free electrons' damping isn't calculated, but taken as 0.1 eV. The transitions between bands are smeared by 0.1 eV, and their lifetimes, which would smooth peaks and dips, are left out.", "A reflectance is a flat surface's at normal incidence, and the colour is that of its mirror reflection in daylight. They and ε are means over polarisations. The film is free-standing and has that mean ε, and the sunlight is AM1.5G. The sphere is far smaller than the wavelength, and a value for a range is a mean over photon energy. The dip is the lowest clear local minimum from 390 to 750 nm, and its place is only rough.", "The lowest plasmon is taken as the first energy at which ε₁ rises through zero with an ε₂ under 2, or under 5 if that zero is sharp. The strongest peak of energy loss can lie far higher. Over 8 eV ε₁ often grazes zero, so the plasmon can be many eV wide, and another zero could have counted. Its energy hasn't been tested against measurement."], "values": {"unscreened_plasma_energy_of_free_electrons_eV": 3.81, "least_unscreened_plasma_energy_over_polarisations_eV": 1.03, "polarisation_of_plasmon_and_onset": "across c", "lowest_plasmon_eV": 22.04, "interband_onset_eV": null, "reflectance_percent": {"450 nm": 48, "550 nm": 47, "633 nm": 46, "650 nm": 46}, "permittivity_at_633_nm": {"ε1": 7.5, "ε2": 18}, "dip_in_reflectance": {"wavelength_nm": 700, "reflectance_percent": 45}, "interband_ε2": {"0.5 eV": 9.7, "0.75 eV": 23, "1 eV": 30, "1.25 eV": 29, "1.5 eV": 25, "2 eV": 17, "3 eV": 15, "5 eV": 11}, "colour_CIELAB": {"L*": 74, "a*": 0, "b*": -1, "C*": 1}, "sunlight_absorbed_by_an_opaque_piece_percent": 48, "daylight_through_a_10_nm_film_percent": 25, "width_of_hyperbolic_range_eV": 0.38, "absorption_of_a_small_sphere_in_water_um2_per_um3": {"400 to 700 nm": 12, "700 to 1350 nm": 5.5}, "mean_interband_ε2_from_800_to_2500_nm": 25}, "structure": {"cell": {"a": 3.137, "c": 32.008}, "sites": [["Ti", "6c", 0, 0, 0.1124], ["Ti", "6c", 0, 0, 0.3708], ["C", "3a", 0, 0, 0], ["C", "6c", 0, 0, 0.255], ["P", "3b", 0, 0, 0.5]], "relaxed_in": "r²SCAN", "starting_structure": "a calculated one, made by putting other elements into a structure from the Materials Project or the Crystallography Open Database and relaxing it with the learned potential PET-OMat"}, "ground_state": {"method": "r²SCAN", "program": "dft", "energy_above_hull_meV_per_atom": 40, "magnetic_order": "none"}, "notes_on_the_results": {"notes": ["The free electrons' plasma energy is 3.81 eV (4.6 across c and 1.0 along c). The plasmon is given for light polarised across c, where the crystal conducts best. That polarisation's ε₁ first rises through zero at 0.87 eV, but with an ε₂ of 16 that is too damped to count as a plasmon. The lowest zero that is sharp, or has little loss, is the plasmon at 22.04 eV.", "Up to 8 eV, the mean ε₂ of the transitions between bands has a local peak of 30 at 1.3 eV. For light polarised across c, the ε₂ of the transitions between bands is already over 1 at 0.3 eV, the lowest energy that is looked at, so no onset is given. A clear window, in which it stays under 1 just above the plasmon, is looked for only where the plasmon lies under 5 eV.", "At 633 nm, depending on the polarisation, it reflects 44% across c and 51% along c, a contrast of 6 points by the unrounded values.", "The absorption of a small sphere of it in water has no strong, clear peak between 0.5 and 5 eV, but rises to 43 μm² per μm³ by 5 eV. The sphere's plasmon needs ε₁ near −3.5 and a small ε₂.", "From 0.3 eV, the lowest energy that is looked at, to 0.68 eV the crystal is hyperbolic: ε₁ is negative for one polarisation and positive for another, and in both larger in size than ε₂. The loss matters least at 0.44 eV, where ε is −83 + 33i across c and 55 + 14i along c. Its upper end is set by the negative ε₁, and just beyond it ε is −15 + 16i across c."]}, "run_times": {"this_property": ["r²SCAN single point with independent-particle optics (8 atoms, 784 k-points, 84 bands, k·p interpolation between the k-points): 31 s on 4 vCPUs (AMD EPYC)."]}}